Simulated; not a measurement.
{"formula": "PdAg4Au", "space_group": "C2/m", "property": "Bader charges", "method": {"name": "r²SCAN, with Bader's analysis of the density", "program": "our DFT code", "known_error": "In our tests on over 100 crystals, our DFT code's and VASP's mean charges of an element differed by 0.01 e in the median, and by about 0.3 e at most, in perchlorates, where our DFT code's match a calculation with all the electrons."}, "notes": ["A Bader charge is not an oxidation state: in a salt it's usually smaller, and in an alloy it also counts how the atoms share the space.", "Our own script averages the atoms' charges, and gives any maximum of the density on a bond between two like atoms of a non-metal or metalloid to those atoms.", "Electrons between the atoms, as in an electride, count as an atom's unless the density has a maximum there.", "The values leave out spin–orbit coupling."], "values": {"mean_charges_e": {"Pd": -0.17, "Ag": 0.12, "Au": -0.32}, "mean_basin_volumes_Å3": {"Pd": 17.0, "Ag": 16.2, "Au": 19.4}}, "structure": {"cell": {"a": 9.056, "b": 4.098, "c": 5.729, "beta": 107.83}, "sites": [["Pd", "2a", 0, 0, 0], ["Ag", "4i", 0.3333, 0, 0.164], ["Ag", "4i", 0.335, 0, 0.6702], ["Au", "2c", 0, 0, 0.5]], "relaxed_in": "r²SCAN", "starting_structure": "a calculated one from the Alexandria database"}, "ground_state": {"method": "r²SCAN", "program": "our DFT code", "energy_above_hull_meV_per_atom": 0, "magnetic_order": "none"}, "run_times": {"this_property": ["Our DFT code, r²SCAN single point with Bader charges (6 atoms, 972 k-points): 51 s on 4 vCPUs (AMD EPYC)."]}}